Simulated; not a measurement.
{"formula": "BaZn2Ti2O7", "space_group": "Imm2", "property": "refractive index and optical absorption", "method": {"name": "r²SCAN by independent particles, moved to HSE06's gap, without excitons, local fields, phonons or spin–orbit coupling", "program": "dft", "known_error": "In our tests on 54 crystals with direct gaps over 1.2 eV, it missed the refractive index measured below the gap by 3% on average, while Abbe numbers were about a quarter too high, and absorption near the edge was often only half the measured."}, "notes": ["The onsets share the error of HSE06's gap. In our tests on 35 oxides of early transition metals to which it gave over 4 eV, HSE06's gap was always wider than the measured one, mostly an edge of absorption, by 1.0 eV on average.", "Coordinates of k are in the reciprocal axes of the conventional cell.", "The remaining notes are on the crystal's structure and ground state.", "The gap in r²SCAN is typically 20 to 30% too narrow, by our tests."], "structure": {"cell": {"a": 3.765, "b": 16.279, "c": 4.946}, "sites": [["Ba", "2a", 0, 0, 0], ["Zn", "4d", 0, 0.2658, 0.4761], ["Ti", "4d", 0, 0.3856, 0.9916], ["O", "2b", 0, 0.5, 0.8976], ["O", "4d", 0, 0.1189, 0.4083], ["O", "4d", 0, 0.2683, 0.8793], ["O", "4d", 0, 0.3842, 0.352]], "relaxed_in": "r²SCAN", "starting_structure": "a calculated one from the Alexandria database"}, "values": {"refractive_index_at_long_wavelengths": 2.07, "electronic_permittivity": 4.27, "refractive_index_at_589_nm": 2.12, "refractive_index_at_589_nm_by_polarisation": {"along a": 2.18, "along b": 2.1, "along c": 2.08}, "birefringence_at_long_wavelengths": 0.082, "birefringence_at_589_nm": 0.104, "abbe_number": 27, "onset_of_direct_absorption_at_1_per_μm_eV": 4.64, "onset_above_band_gap_eV": 0.58, "onset_of_direct_absorption_at_10_per_μm_eV": 4.73, "direct_absorption_at_589_nm_per_μm": 0, "efficiency_of_an_ideal_solar_cell_0.5_μm_thick_by_direct_absorption_percent": 0.0}, "ground_state": {"method": "r²SCAN", "program": "dft", "energy_above_hull_meV_per_atom": 59, "magnetic_order": "none"}, "notes_on_the_results": {"notes": ["Every transition is moved up by 1.17 eV, which makes the least direct gap 4.64 eV, as in HSE06. The band gap in HSE06 is 4.05 eV, and without phonons nothing is absorbed between the two.", "The transition across r²SCAN's least direct gap, at a point near k = (0.14, 1, 0), is weak: its Kane energy 2|p|²/m is 0.68 eV, as a mean over polarisations (2.0 along a, 0.00 along b and 0.03 along c). The first transition at that point whose mean Kane energy is 1 eV or more lies 1.17 eV higher. But absorption is strong just above that gap, so the transition across the least direct gap doesn't describe the edge.", "Some polarisation reaches 1 per μm at 4.64 eV, and at 5.01 eV all of them do, a spread of 0.37 eV. By axis, it is first reached at 4.64 eV along a, 4.68 eV along b and 5.01 eV along c.", "Up to 12 eV, the mean ε₂, smoothed by 0.1 eV, has peaks of 2.9 at 5.1 eV, 5.8 at 6.2 eV, 5.0 at 7.2 eV and 5.1 at 8.8 eV."]}, "run_times": {"this_property": ["HSE06 single point with band energies (12 atoms, 64 k-points, bands at 8 k-points): 22 s on 16 vCPUs (AMD EPYC).", "r²SCAN single point with independent-particle optics (12 atoms, 144 k-points, 100 bands, k·p interpolation between the k-points): 46 s on 4 vCPUs (AMD EPYC).", "r²SCAN single point with independent-particle optics (12 atoms, 144 k-points, 1 k-point for the optics, 34 empty bands): 21 s on 4 vCPUs (AMD EPYC).", "Together these used 10 vCPU-minutes."]}}